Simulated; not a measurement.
{"formula": "K2UO2Br4", "space_group": "C2/m", "property": "band gap", "method": {"name": "HSE06, without phonons or spin–orbit coupling, but for the values that name the coupling", "program": "dft", "known_error": ""}, "notes": ["The change that spin–orbit coupling makes to the gap is from HSE06 made self-consistent with it.", "Coordinates of k are in the reciprocal axes of the conventional cell."], "structure": {"cell": {"a": 11.574, "b": 7.823, "c": 5.583, "beta": 93.24}, "sites": [["K", "4i", 0.3471, 0, 0.726], ["U", "2a", 0, 0, 0], ["O", "4i", 0.113, 0, 0.2264], ["Br", "8j", 0.1179, 0.2627, 0.7632]], "relaxed_in": "r²SCAN+rVV10", "starting_structure": "a calculated one, made by putting other elements into a structure from the Materials Project or the Crystallography Open Database and relaxing it with the learned potential PET-OMat"}, "values": {"band_gap_eV": 3.46, "gap_type": "indirect", "valence_top_at": "zone-boundary point k = (0, 0, 0.5)", "conduction_bottom_at": "zone-boundary point k = (0.5, 0.5, 0)", "least_direct_gap_eV": 3.49, "least_direct_gap_at": "zone-boundary point k = (0, 0, 0.5)", "band_gap_with_spin_orbit_eV": 3.17, "least_direct_gap_with_spin_orbit_eV": 3.22}, "ground_state": {"method": "r²SCAN+rVV10", "program": "dft", "energy_above_hull_meV_per_atom": 0, "band_gap_eV": 2.19, "band_gap_with_spin_orbit_eV": 1.92, "magnetic_order": "none"}, "notes_on_the_results": {"notes": ["A uranyl group also absorbs light from about 2.5 eV (Skrodzki et al., 2018, Sci. Rep. 8, 11629), by an excitation within the group, which a band gap leaves out."]}, "run_times": {"this_property": ["HSE06 single point with band energies, 2 runs (9 atoms): 33 s (18 k-points, bands at 2 k-points) and 73 s (36 k-points, bands at 6 k-points) on 16 vCPUs.", "HSE06+SOC single point with band energies (9 atoms, 18 k-points, bands at 2 k-points): 2.4 min on 16 vCPUs (AMD EPYC).", "Together these used 66 vCPU-minutes."]}}